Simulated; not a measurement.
{"formula": "BaMg2Ag4Zn", "space_group": "R-3m", "property": "optical response and colour of a metal", "method": {"name": "r²SCAN", "program": "dft", "known_error": "In our tests on 21 metals, its reflectance near 633 nm missed the measured one by 4 percentage points in the median, but by 19 to 28 in copper, TiN and AuAl₂, and in an earlier test by 38 in VN."}, "notes": ["The spectrum is that of independent particles, without local fields or spin–orbit coupling. The free electrons' damping isn't calculated, but taken as 0.1 eV. The transitions between bands are smeared by 0.1 eV, and their lifetimes, which would smooth peaks and dips, are left out.", "A reflectance is a flat surface's at normal incidence, and the colour is that of its mirror reflection in daylight. They and ε are means over polarisations. The film is free-standing and has that mean ε, and the sunlight is AM1.5G. The sphere is far smaller than the wavelength, and a value for a range is a mean over photon energy. The dip is the lowest clear local minimum from 390 to 750 nm, and its place is only rough.", "r²SCAN puts the filled d bands of Ag too high, so any transitions from them begin too low, in a true metal by some tenths of an eV.", "The lowest plasmon is taken as the first energy at which ε₁ rises through zero with an ε₂ under 2, or under 5 if that zero is sharp. The strongest peak of energy loss can lie far higher."], "values": {"unscreened_plasma_energy_of_free_electrons_eV": 5.17, "least_unscreened_plasma_energy_over_polarisations_eV": 3.77, "polarisation_of_plasmon_and_onset": "across c", "lowest_plasmon_eV": 7.79, "interband_onset_eV": null, "reflectance_percent": {"450 nm": 72, "550 nm": 63, "633 nm": 75, "650 nm": 77}, "permittivity_at_633_nm": {"ε1": -17, "ε2": 13}, "dip_in_reflectance": {"wavelength_nm": 550, "reflectance_percent": 63}, "interband_ε2": {"0.5 eV": 66, "0.75 eV": 42, "1 eV": 33, "1.25 eV": 32, "1.5 eV": 25, "2 eV": 11, "3 eV": 5.1, "5 eV": 2.9}, "plasmonic_quality_−ε1/ε2_at_633_nm": 1.3, "colour_CIELAB": {"L*": 85, "a*": 8, "b*": -4, "C*": 9}, "sunlight_absorbed_by_an_opaque_piece_percent": 25, "daylight_through_a_10_nm_film_percent": 33, "width_of_hyperbolic_range_eV": 0.0, "absorption_of_a_small_sphere_in_water_um2_per_um3": {"400 to 700 nm": 19, "700 to 1350 nm": 2.7}, "mean_interband_ε2_from_800_to_2500_nm": 37}, "structure": {"cell": {"a": 4.642, "c": 29.163}, "sites": [["Ba", "3a", 0, 0, 0], ["Mg", "6c", 0, 0, 0.2302], ["Ag", "6c", 0, 0, 0.1329], ["Ag", "6c", 0, 0, 0.4116], ["Zn", "3b", 0, 0, 0.5]], "relaxed_in": "r²SCAN", "starting_structure": "a calculated one from the Alexandria database"}, "ground_state": {"method": "r²SCAN", "program": "dft", "energy_above_hull_meV_per_atom": 105, "magnetic_order": "none"}, "notes_on_the_results": {"notes": ["The free electrons' plasma energy is 5.17 eV (5.7 across c and 3.8 along c). The plasmon is given for light polarised across c, where the crystal conducts best. With the transitions between bands, the lowest plasmon lies at 7.79 eV, where that polarisation's ε₁ rises through zero and ε₂, with the free electrons' part, is 1.3. By axis, the lowest plasmons are: 7.79 eV across c and 7.98 eV (a zero at 0.71 eV is too damped) along c.", "Up to 8 eV, the mean ε₂ of the transitions between bands has a local peak of 3.0 at 5.2 eV. For light polarised across c, the ε₂ of the transitions between bands is already over 1 at 0.3 eV, the lowest energy that is looked at, so no onset is given. A clear window, in which it stays under 1 just above the plasmon, is looked for only where the plasmon lies under 5 eV.", "At 633 nm, depending on the polarisation, it reflects 72% across c and 82% along c, a contrast of 9 points by the unrounded values.", "Between 0.5 and 5 eV, a small sphere of it in water absorbs with its most prominent peak at 3.96 eV, where its cross-section for each volume is 179 μm² per μm³ and ε is −2.8 + 2.1i for the polarisation that absorbs most. The sphere's plasmon needs ε₁ near −3.5 and a small ε₂.", "From 0.71 eV to 1.37 eV, ε₁ is negative for one polarisation and positive for another, and that is the widest of several such stretches. But to count as hyperbolic it has to be larger in size than ε₂ in both, and no such range is 0.05 eV wide. Within that stretch it comes nearest at 1.08 eV, where ε is −43 + 29i across c and 19 + 42i along c."]}, "run_times": {"this_property": ["r²SCAN single point with independent-particle optics (8 atoms, 392 k-points, 117 bands, k·p interpolation between the k-points): 69 s on 4 vCPUs (AMD EPYC)."]}}